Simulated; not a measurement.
{"formula": "K3Ta(O2)4", "space_group": "I-42m", "property": "infrared spectrum", "method": {"name": "r²SCAN, from the harmonic vibrations at Γ and the Born charges", "program": "dft", "known_error": "In our tests of r²SCAN on 200 measured infrared and Raman lines of 41 crystals, half of the frequencies were within 1.6% and nine in ten within 7%, soft ones worst, but no intensity was compared with a measurement."}, "notes": ["By symmetry, the optical modes are 4A1 + 3B1, seen in Raman spectra alone; 6B2 + 9E, seen in both Raman and infrared spectra; and 2A2, seen in neither.", "Only a few kinds of bond are examined in naming a mode's motion, so it may also stretch others.", "The lines are at their harmonic, transverse frequencies. Stability away from Γ wasn't calculated. Intensities are areas, averaged over directions and for a mole of the formula as it's written. A relative one has the largest as 100, and is null where symmetry forbids the line. Brackets give the direction of the field that is absorbed. Only the main shares of the kinetic energy are given.", "The values leave out spin–orbit coupling.", "The remaining notes are on the crystal's structure and ground state.", "In a wide-gap oxide of Ti, V, Nb, Ta, Mo or W, the gap in r²SCAN is typically 0 to 15% below the measured edge of absorption, by our tests."], "structure": {"cell": {"a": 6.811, "c": 7.763}, "sites": [["K", "2a", 0, 0, 0], ["K", "4d", 0, 0.5, 0.25], ["Ta", "2b", 0, 0, 0.5], ["O", "8i", 0.1399, 0.1399, 0.3095], ["O", "8i", 0.2127, 0.2127, 0.4796]], "relaxed_in": "r²SCAN", "starting_structure": "a calculated one from the Materials Project"}, "values": {"infrared_active_lines": 15, "strongest_line_cm-1": 425, "its_intensity_km_per_mol": 608, "total_intensity_km_per_mol": 2415, "highest_polar_longitudinal_frequency_cm-1": 887, "lines": [{"frequency_cm-1": 43, "symmetry": "B2 (∥ c)", "relative_intensity": 15, "raman_active": true, "kinetic_energy": "K 82%"}, {"frequency_cm-1": 85, "symmetry": "E (⊥ c)", "relative_intensity": 2, "raman_active": true, "kinetic_energy": "O 59%, K 40%"}, {"frequency_cm-1": 88, "symmetry": "B1", "relative_intensity": null, "raman_active": true, "kinetic_energy": "K 99%"}, {"frequency_cm-1": 93, "symmetry": "A2", "relative_intensity": null, "raman_active": false, "kinetic_energy": "O 100%", "motion": "shifts O₂ groups"}, {"frequency_cm-1": 131, "symmetry": "B2 (∥ c)", "relative_intensity": 13, "raman_active": true, "kinetic_energy": "K 90%"}, {"frequency_cm-1": 134, "symmetry": "E (⊥ c)", "relative_intensity": 22, "raman_active": true, "kinetic_energy": "K 88%"}, {"frequency_cm-1": 148, "symmetry": "E (⊥ c)", "relative_intensity": 31, "raman_active": true, "kinetic_energy": "K 67%, O 29%"}, {"frequency_cm-1": 174, "symmetry": "E (⊥ c)", "relative_intensity": 0, "raman_active": true, "kinetic_energy": "K 61%, O 39%"}, {"frequency_cm-1": 203, "symmetry": "E (⊥ c)", "relative_intensity": 10, "raman_active": true, "kinetic_energy": "O 71%, Ta 22%"}, {"frequency_cm-1": 205, "symmetry": "A1", "relative_intensity": null, "raman_active": true, "kinetic_energy": "O 100%", "motion": "shifts O₂ groups"}, {"frequency_cm-1": 245, "symmetry": "B2 (∥ c)", "relative_intensity": 12, "raman_active": true, "kinetic_energy": "O 75%, Ta 25%"}, {"frequency_cm-1": 256, "symmetry": "A2", "relative_intensity": null, "raman_active": false, "kinetic_energy": "O 100%", "motion": "turns O₂ groups"}, {"frequency_cm-1": 272, "symmetry": "B1", "relative_intensity": null, "raman_active": true, "kinetic_energy": "O 100%", "motion": "shifts O₂ groups"}, {"frequency_cm-1": 304, "symmetry": "E (⊥ c)", "relative_intensity": 23, "raman_active": true, "kinetic_energy": "O 88%"}, {"frequency_cm-1": 308, "symmetry": "B1", "relative_intensity": null, "raman_active": true, "kinetic_energy": "O 99%", "motion": "turns O₂ groups"}, {"frequency_cm-1": 425, "symmetry": "E (⊥ c)", "relative_intensity": 100, "raman_active": true, "kinetic_energy": "O 91%", "motion": "stretches Ta–O"}, {"frequency_cm-1": 471, "symmetry": "B2 (∥ c)", "relative_intensity": 4, "raman_active": true, "kinetic_energy": "O 99%", "motion": "shifts O₂ groups"}, {"frequency_cm-1": 521, "symmetry": "E (⊥ c)", "relative_intensity": 74, "raman_active": true, "kinetic_energy": "O 89%", "motion": "stretches Ta–O"}, {"frequency_cm-1": 534, "symmetry": "A1", "relative_intensity": null, "raman_active": true, "kinetic_energy": "O 100%", "motion": "stretches Ta–O"}, {"frequency_cm-1": 547, "symmetry": "B2 (∥ c)", "relative_intensity": 52, "raman_active": true, "kinetic_energy": "O 83%, Ta 17%", "motion": "turns O₂ groups"}, {"frequency_cm-1": 570, "symmetry": "A1", "relative_intensity": null, "raman_active": true, "kinetic_energy": "O 100%", "motion": "shifts O₂ groups"}, {"frequency_cm-1": 876, "symmetry": "E (⊥ c)", "relative_intensity": 26, "raman_active": true, "kinetic_energy": "O 100%", "motion": "stretches O–O"}, {"frequency_cm-1": 881, "symmetry": "B2 (∥ c)", "relative_intensity": 14, "raman_active": true, "kinetic_energy": "O 100%", "motion": "stretches O–O"}, {"frequency_cm-1": 901, "symmetry": "A1", "relative_intensity": null, "raman_active": true, "kinetic_energy": "O 100%", "motion": "stretches O–O"}]}, "measured": ["The measured highest Raman-active phonon that isn't an LO mode is 833 cm⁻¹, at room temperature, by Raman scattering, on a powder (Haxhillazi, thesis, 2003).", "A measured frequency includes anharmonicity, which a harmonic one leaves out, and a mode that the measurement doesn't see can lie higher."], "ground_state": {"method": "r²SCAN", "program": "dft", "energy_above_hull_meV_per_atom": 122, "magnetic_order": "none"}, "notes_on_the_results": {"notes": ["The Born charges, as means over directions and each element's atoms, are 1.26 for K, 4.00 for Ta and −0.97 for O. A line's dipole needn't follow from the mean Born charges, since their principal values run from −1.78 to −0.40 for O."]}, "run_times": {"this_property": ["r²SCAN DFPT Γ-point phonons, permittivity and Born charges with their ground state (12 atoms, 75 k-points, further k-points of its own for the field's response): 18 s on 16 vCPUs (AMD EPYC)."]}}